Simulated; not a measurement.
{"material": "Mo₂S₃ on GaN(0001)", "family": "contacts to nitride semiconductors", "design": {"semiconductor": "GaN", "face": "(0001)", "contact": "Mo2S3"}, "name": "Mo₂S₃ on GaN(0001)", "semiconductor": "GaN", "semiconductor_face": "(0001)", "contact": "Mo2S3", "contact_structure": "relaxed from COD 1527605", "contact_space_group": "P2_1/m", "spin": "none, so any magnetic order is left out", "terminating_element": null, "segregated_element": null, "method": "Periodic cells of alternating semiconductor and contact, each with two interfaces and its own orientation of the contact, which takes the strain. The learned potential PET-MAD chose each cell's endings and arrangement. Our DFT code then relaxed all but the semiconductor's middle in r²SCAN (PAW, 480 eV). A barrier joins r²SCAN's Fermi level to the bulk's HSE06 band edges through the electrostatic potential in that middle, with spin–orbit coupling in the valence edge. It is the named face's, and the interface energy is the mean of that face's and the opposite one's. The interface energy is against the bulk semiconductor and the strained contact, whose strain energy is the learned potential's, at the chemical potentials given, which are in the middle of any range that is left free, and against the pure element for any added atoms. That with no reservoir has each cell at the potentials that favour it least, of those that the two crystals allow. A relaxation has settled once its forces are under 0.12 eV/Å and the next step promises under 0.03 eV, or once they are under 0.35 eV/Å and two steps have gained under 0.03 eV.", "check_against_measurements": {"summary": "This method failed its comparison with measurements on such contacts. Against published electron barriers of 13 contacts on GaN and AlN, it was 1.16 eV off (root mean square), though studies of n-type and p-type layers differ by more than that among themselves. Within one study, the difference between two contacts was 1.00 eV off, which is worse than the 0.42 eV of predicting none. AlGaN₂, BN, most compounds and interface energies are unchecked. That comparison came before the search was made to favour stoichiometric faces, and a rerun of most of its cases was still worse than predicting none. The calculated gaps of GaN and AlN are 3.15 and 5.61 eV, against a measured 3.43 (Liu et al., MRS Proceedings) and 6.02 (Physical Review B 82, 075208, 2010). So these values are this method's, and aren't known to be a real contact's.", "properties": {}}, "notes": ["with one cell, the barrier is that of the arrangement found, and another search could give a different one", "on this polar face the barrier is rough, as the potential's slope in the semiconductor's middle is followed in a straight line to the face", "every interface is clean and at 0 K; the search lets the outer 3 to 4 Å of each crystal mix, which for a reactive metal can take up most or all of the contact, as that may be only 11 Å thick", "the search is short and can miss the lowest arrangement, and the barriers have no image lowering or band bending", "the k-mesh is shifted to leave out the zone's centre, so states at a band's very edge aren't sampled; a negative barrier means that the Fermi level lies in the band, and its size is rough", "VASP supplied the band edges' small steps from the k-mesh to the true extrema, and the spin–orbit shift", "in choosing the cells, any more or less N than a stoichiometric face has was priced at whichever end of the semiconductor's range of chemical potentials favours it least", "the search could add or remove outer atoms, so the element that meets the contact needn't be the one that usually ends this face"], "electron_barrier_eV": 0.71, "hole_barrier_eV": 2.44, "hse06_band_gap_eV": 3.15, "interface_energy_J_per_m2": 1.61, "interface_energy_with_no_reservoir_J_per_m2": 1.77, "values_are": "means over the cells", "cells_without_a_result": 0, "barrier_standard_error_eV": 0.27, "barrier_standard_error_is": "from the 0.27 eV by which such a contact's cells usually scatter", "chemical_potentials_against_the_elements_eV": {"Ga": -0.65, "N": -0.65, "Mo": -1.02, "S": -0.68}, "cells": [{"contact_face": "(101)", "contact_strains_percent": [-0.7, -5.4], "area_angstrom2": 70.4, "formula": "Ga72Mo24N72S38", "electron_barrier_eV": 0.71, "hole_barrier_eV": 2.44, "interface_energy_J_per_m2": 1.61, "rough_electron_barrier_at_the_opposite_face_eV": 1.83, "k_mesh": [4, 2, 1], "largest_force_eV_per_angstrom": 0.153, "relaxation_settled": true, "thickest_mixed_layer_angstrom": 0.0, "contact_atoms": 62, "contact_atoms_over_3.6_angstrom_from_the_semiconductors": 44, "structure_from_the_learned_potential": {"lattice_angstrom": [[6.377, 0.0, 0.0], [0.0, 11.045, 0.0], [-0.022, -3.085, 37.947]], "species": ["Mo", "S", "Mo", "S", "S", "Mo", "Mo", "S", "S", "Mo", "Mo", "S", "S", "S", "Mo", "Mo", "S", "S", "N", "N", "N", "N", "N", "N", "Ga", "Ga", "N", "N", "Ga", "Ga", "Ga", "Ga", "Ga", "Ga", "N", "N", "N", "N", "N", "Ga", "N", "Ga", "N", "N", "Ga", "Ga", "Ga", "Ga", "Ga", "Ga", "N", "N", "N", "N", "N", "N", "N", "N", "Ga", "Ga", "Ga", "Ga", "Ga", "Ga", "Ga", "Ga", "N", "N", "N", "N", "N", "N", "N", "N", "Ga", "Ga", "Ga", "Ga", "Ga", "Ga", "Ga", "Ga", "N", "N", "N", "N", "N", "N", "N", "N", "Ga", "Ga", "Ga", "Ga", "Ga", "Ga", "Ga", "Ga", "N", "N", "N", "N", "N", "N", "N", "N", "Ga", "Ga", "Ga", "Ga", "Ga", "Ga", "Ga", "Ga", "N", "N", "N", "N", "N", "N", "N", "N", "Ga", "Ga", "Ga", "Ga", "Ga", "Ga", "Ga", "Ga", "N", "N", "N", "Ga", "N", "N", "N", "Ga", "Ga", "Ga", "Ga", "Ga", "N", "N", "Ga", "Ga", "N", "N", "N", "N", "Ga", "Ga", "N", "N", "N", "Ga", "Ga", "Ga", "Ga", "N", "Ga", "Ga", "S", "S", "S", "S", "S", "S", "Mo", "Mo", "S", "S", "Mo", "Mo", "Mo", "Mo", "S", "S", "Mo", "Mo", "S", "S", "S", "S", "S", "S", "S", "S", "Mo", "Mo", "S", "S", "Mo", "Mo", "Mo", "Mo", "S", "S", "Mo", "Mo", "S", "S", "S", "S", "S", "S"], "cartesian_positions_angstrom": [[3.348, 2.652, -15.142], [1.608, 4.271, -15.098], [6.232, 2.657, -15.11], [4.792, 4.452, -14.992], [4.792, 7.194, -14.668], [4.67, 9.492, -14.683], [1.695, 9.456, -14.658], [1.587, 7.17, -14.462], [-0.011, 10.157, -13.184], [6.217, 7.861, -12.965], [3.34, 7.826, -12.949], [3.182, 10.143, -13.017], [3.196, 1.68, -13.081], [0.01, 1.844, -13.01], [1.739, 3.478, -12.897], [4.657, 3.479, -12.84], [-0.008, 5.292, -12.245], [3.204, 5.325, -12.222], [4.79, 8.166, -11.064], [1.598, 8.202, -10.974], [1.611, 2.861, -10.706], [4.77, 2.86, -10.681], [0.006, 5.468, -10.512], [3.192, 5.492, -10.499], [4.795, 10.152, -10.173], [1.589, 10.118, -10.176], [6.384, 0.004, -10.565], [3.188, -0.008, -10.574], [0.005, 1.853, -10.131], [3.188, 1.846, -10.115], [0.024, 7.388, -10.1], [3.174, 7.409, -10.084], [1.598, 4.532, -9.861], [4.788, 4.539, -9.853], [4.783, 10.087, -8.155], [1.597, 10.09, -8.149], [6.376, 7.369, -8.157], [6.38, 1.866, -8.114], [3.195, 7.374, -8.148], [6.38, 11.035, -7.556], [3.189, 1.856, -8.108], [3.189, 11.028, -7.546], [1.597, 4.617, -7.974], [4.784, 4.616, -7.968], [1.595, 8.304, -7.479], [4.788, 8.303, -7.477], [4.785, 2.726, -7.431], [1.596, 2.728, -7.43], [3.19, 5.556, -7.402], [0.002, 5.555, -7.402], [0.001, -0.004, -5.551], [3.19, 11.04, -5.546], [1.595, 2.755, -5.483], [6.378, 5.537, -5.474], [4.783, 2.754, -5.484], [3.189, 5.538, -5.474], [1.595, 8.279, -5.524], [4.785, 8.28, -5.524], [4.785, 10.135, -4.892], [1.595, 10.135, -4.893], [6.378, 1.822, -4.871], [4.784, 4.597, -4.861], [3.19, 1.822, -4.871], [1.596, 4.597, -4.86], [6.378, 7.378, -4.86], [3.19, 7.379, -4.86], [4.783, 10.125, -2.917], [1.594, 10.125, -2.917], [6.377, 1.841, -2.917], [4.783, 4.602, -2.917], [3.188, 1.841, -2.917], [1.594, 4.602, -2.917], [6.377, 7.363, -2.917], [3.188, 7.363, -2.917], [0.0, 0.0, -2.277], [3.188, 11.045, -2.277], [1.594, 2.761, -2.277], [6.377, 5.522, -2.277], [4.783, 2.761, -2.277], [3.188, 5.522, -2.277], [1.594, 8.284, -2.277], [4.783, 8.284, -2.277], [0.0, 0.0, -0.32], [3.188, 11.045, -0.32], [1.594, 2.761, -0.32], [6.377, 5.522, -0.32], [4.783, 2.761, -0.32], [3.188, 5.522, -0.32], [1.594, 8.284, -0.32], [4.783, 8.284, -0.32], [4.783, 10.125, 0.32], [1.594, 10.125, 0.32], [6.377, 1.841, 0.32], [4.783, 4.602, 0.32], [3.188, 1.841, 0.32], [1.594, 4.602, 0.32], [6.377, 7.363, 0.32], [3.188, 7.363, 0.32], [4.783, 10.125, 2.277], [1.594, 10.125, 2.277], [6.377, 1.841, 2.277], [4.783, 4.602, 2.277], [3.188, 1.841, 2.277], [1.594, 4.602, 2.277], [6.377, 7.363, 2.277], [3.188, 7.363, 2.277], [0.0, 0.0, 2.917], [3.188, 11.045, 2.917], [1.594, 2.761, 2.917], [6.377, 5.522, 2.917], [4.783, 2.761, 2.917], [3.188, 5.522, 2.917], [1.594, 8.284, 2.917], [4.783, 8.284, 2.917], [-0.001, -0.011, 4.887], [3.187, 11.034, 4.891], [1.594, 2.759, 4.88], [6.376, 5.53, 4.869], [4.781, 2.759, 4.881], [3.187, 5.531, 4.869], [1.593, 8.289, 4.885], [4.782, 8.288, 4.886], [4.783, 10.12, 5.519], [1.592, 10.12, 5.521], [6.377, 1.831, 5.488], [4.782, 4.614, 5.484], [3.187, 1.832, 5.493], [1.594, 4.613, 5.484], [6.377, 7.366, 5.508], [3.187, 7.368, 5.508], [0.0, 1.819, 7.456], [3.185, 1.82, 7.467], [1.589, 10.121, 7.52], [4.781, 8.264, 8.111], [4.785, 10.125, 7.516], [1.592, 4.62, 7.436], [4.78, 4.62, 7.436], [3.186, -0.012, 8.104], [-0.001, 0.0, 8.118], [1.591, 8.26, 8.119], [4.786, 2.783, 8.012], [1.588, 2.786, 8.02], [3.186, 7.371, 7.471], [6.375, 7.369, 7.471], [3.186, 5.528, 8.087], [6.375, 5.528, 8.088], [3.182, 11.016, 10.205], [6.376, 11.042, 10.226], [4.786, 2.777, 9.944], [1.585, 2.787, 9.956], [3.192, 7.342, 10.802], [6.364, 7.336, 10.801], [3.184, 5.535, 10.039], [-0.005, 5.528, 10.038], [1.589, 8.258, 10.089], [4.784, 10.065, 10.717], [1.585, 10.054, 10.713], [3.186, 1.873, 10.511], [6.374, 1.904, 10.596], [4.78, 8.273, 10.074], [4.776, 4.63, 10.683], [1.591, 4.646, 10.702], [3.2, 2.989, 12.462], [-0.011, 3.043, 12.572], [4.75, 5.572, 13.007], [1.618, 5.644, 13.043], [1.572, 9.025, 13.214], [4.8, 9.176, 13.226], [6.261, 7.35, 13.528], [3.293, 7.412, 13.56], [4.774, 11.995, 14.322], [1.61, 11.959, 14.186], [1.728, 3.236, 14.267], [4.643, 3.238, 14.305], [6.467, 1.643, 15.827], [3.103, 1.621, 15.874], [6.393, 3.973, 15.792], [3.163, 4.011, 15.953], [4.889, 8.552, 15.606], [1.485, 8.506, 15.58], [6.357, 6.763, 15.782], [3.203, 6.896, 15.809], [6.4, 10.28, 16.492], [3.176, 10.23, 16.529], [4.784, 1.719, 17.8], [1.589, 1.681, 17.852], [4.785, 5.179, 18.35], [1.576, 5.347, 18.429], [6.495, 3.53, 18.394], [3.056, 3.551, 18.47], [4.786, 8.009, 18.505], [1.565, 8.058, 18.332], [4.839, 10.329, 18.602], [1.525, 10.367, 18.612], [6.476, 8.616, 20.078], [3.067, 8.628, 20.051], [6.349, 10.931, 20.288], [3.202, 10.949, 20.198], [4.906, 4.486, 20.522], [1.436, 4.492, 20.572], [6.355, 2.675, 20.56], [3.169, 2.862, 20.678], [6.366, 6.314, 21.224], [3.148, 6.263, 21.204], [4.761, 8.741, 22.116], [1.594, 8.786, 22.142]]}, "structure_relaxed_in_r2scan": {"lattice_angstrom": [[6.377, 0.0, 0.0], [0.0, 11.045, 0.0], [-0.014, -3.344, 37.903]], "species": ["Mo", "S", "Mo", "S", "S", "Mo", "Mo", "S", "S", "Mo", "Mo", "S", "S", "S", "Mo", "Mo", "S", "S", "N", "N", "N", "N", "N", "N", "Ga", "Ga", "N", "N", "Ga", "Ga", "Ga", "Ga", "Ga", "Ga", "N", "N", "N", "N", "N", "Ga", "N", "Ga", "N", "N", "Ga", "Ga", "Ga", "Ga", "Ga", "Ga", "N", "N", "N", "N", "N", "N", "N", "N", "Ga", "Ga", "Ga", "Ga", "Ga", "Ga", "Ga", "Ga", "N", "N", "N", "N", "N", "N", "N", "N", "Ga", "Ga", "Ga", "Ga", "Ga", "Ga", "Ga", "Ga", "N", "N", "N", "N", "N", "N", "N", "N", "Ga", "Ga", "Ga", "Ga", "Ga", "Ga", "Ga", "Ga", "N", "N", "N", "N", "N", "N", "N", "N", "Ga", "Ga", "Ga", "Ga", "Ga", "Ga", "Ga", "Ga", "N", "N", "N", "N", "N", "N", "N", "N", "Ga", "Ga", "Ga", "Ga", "Ga", "Ga", "Ga", "Ga", "N", "N", "N", "Ga", "N", "N", "N", "Ga", "Ga", "Ga", "Ga", "Ga", "N", "N", "Ga", "Ga", "N", "N", "N", "N", "Ga", "Ga", "N", "N", "N", "Ga", "Ga", "Ga", "Ga", "N", "Ga", "Ga", "S", "S", "S", "S", "S", "S", "Mo", "Mo", "S", "S", "Mo", "Mo", "Mo", "Mo", "S", "S", "Mo", "Mo", "S", "S", "S", "S", "S", "S", "S", "S", "Mo", "Mo", "S", "S", "Mo", "Mo", "Mo", "Mo", "S", "S", "Mo", "Mo", "S", "S", "S", "S", "S", "S"], "cartesian_positions_angstrom": [[3.341, 2.672, -15.167], [1.602, 4.285, -15.117], [6.207, 2.675, -15.105], [4.766, 4.482, -14.956], [4.813, 7.242, -14.688], [4.642, 9.567, -14.768], [1.734, 9.506, -14.725], [1.575, 7.198, -14.447], [-0.016, 10.218, -13.262], [6.204, 7.958, -12.971], [3.366, 7.849, -12.968], [3.209, 10.131, -13.041], [3.206, 1.671, -13.095], [0.009, 1.866, -12.982], [1.766, 3.476, -12.912], [4.632, 3.465, -12.845], [-0.005, 5.285, -12.278], [3.212, 5.309, -12.237], [4.793, 8.182, -11.061], [1.588, 8.226, -10.939], [1.616, 2.857, -10.701], [4.76, 2.862, -10.672], [0.001, 5.472, -10.538], [3.186, 5.506, -10.506], [4.796, 10.152, -10.182], [1.581, 10.131, -10.179], [6.378, 0.008, -10.568], [3.187, -0.005, -10.554], [0.001, 1.853, -10.142], [3.185, 1.848, -10.111], [0.018, 7.39, -10.103], [3.168, 7.422, -10.091], [1.594, 4.533, -9.873], [4.782, 4.546, -9.86], [4.783, 10.085, -8.149], [1.595, 10.091, -8.14], [6.373, 7.366, -8.152], [6.378, 1.869, -8.113], [3.193, 7.376, -8.146], [6.378, 11.037, -7.563], [3.187, 1.857, -8.098], [3.188, 11.027, -7.549], [1.594, 4.616, -7.98], [4.782, 4.616, -7.971], [1.592, 8.304, -7.481], [4.786, 8.302, -7.475], [4.784, 2.726, -7.434], [1.593, 2.728, -7.433], [3.188, 5.554, -7.408], [0.001, 5.551, -7.404], [-0.001, -0.002, -5.549], [3.189, 11.041, -5.542], [1.594, 2.759, -5.482], [6.377, 5.537, -5.473], [4.782, 2.758, -5.482], [3.188, 5.539, -5.476], [1.593, 8.278, -5.521], [4.784, 8.279, -5.518], [4.784, 10.136, -4.898], [1.593, 10.135, -4.9], [6.377, 1.824, -4.877], [4.782, 4.599, -4.866], [3.189, 1.824, -4.877], [1.595, 4.599, -4.865], [6.377, 7.377, -4.863], [3.188, 7.378, -4.864], [4.783, 10.125, -2.917], [1.594, 10.125, -2.917], [6.377, 1.841, -2.917], [4.783, 4.602, -2.917], [3.188, 1.841, -2.917], [1.594, 4.602, -2.917], [6.377, 7.363, -2.917], [3.188, 7.363, -2.917], [0.0, 0.0, -2.277], [3.188, 11.045, -2.277], [1.594, 2.761, -2.277], [6.377, 5.522, -2.277], [4.783, 2.761, -2.277], [3.188, 5.522, -2.277], [1.594, 8.284, -2.277], [4.783, 8.284, -2.277], [0.0, 0.0, -0.32], [3.188, 11.045, -0.32], [1.594, 2.761, -0.32], [6.377, 5.522, -0.32], [4.783, 2.761, -0.32], [3.188, 5.522, -0.32], [1.594, 8.284, -0.32], [4.783, 8.284, -0.32], [4.783, 10.125, 0.32], [1.594, 10.125, 0.32], [6.377, 1.841, 0.32], [4.783, 4.602, 0.32], [3.188, 1.841, 0.32], [1.594, 4.602, 0.32], [6.377, 7.363, 0.32], [3.188, 7.363, 0.32], [4.783, 10.125, 2.277], [1.594, 10.125, 2.277], [6.377, 1.841, 2.277], [4.783, 4.602, 2.277], [3.188, 1.841, 2.277], [1.594, 4.602, 2.277], [6.377, 7.363, 2.277], [3.188, 7.363, 2.277], [0.0, 0.0, 2.917], [3.188, 11.045, 2.917], [1.594, 2.761, 2.917], [6.377, 5.522, 2.917], [4.783, 2.761, 2.917], [3.188, 5.522, 2.917], [1.594, 8.284, 2.917], [4.783, 8.284, 2.917], [-0.0, -0.008, 4.882], [3.188, 11.037, 4.886], [1.595, 2.762, 4.876], [6.377, 5.529, 4.864], [4.782, 2.762, 4.877], [3.188, 5.53, 4.864], [1.594, 8.289, 4.88], [4.782, 8.29, 4.88], [4.784, 10.121, 5.523], [1.592, 10.121, 5.522], [6.378, 1.833, 5.494], [4.782, 4.616, 5.493], [3.188, 1.835, 5.499], [1.594, 4.616, 5.496], [6.376, 7.365, 5.51], [3.188, 7.366, 5.511], [0.003, 1.821, 7.452], [3.188, 1.824, 7.463], [1.59, 10.122, 7.508], [4.783, 8.252, 8.128], [4.786, 10.122, 7.511], [1.593, 4.623, 7.442], [4.782, 4.623, 7.436], [3.187, -0.011, 8.106], [0.001, 0.001, 8.121], [1.592, 8.253, 8.127], [4.79, 2.788, 8.031], [1.588, 2.788, 8.039], [3.188, 7.368, 7.459], [6.375, 7.365, 7.459], [3.19, 5.533, 8.11], [6.374, 5.533, 8.114], [3.186, 11.017, 10.177], [6.377, 11.042, 10.202], [4.793, 2.781, 9.948], [1.589, 2.784, 9.967], [3.183, 7.344, 10.872], [6.375, 7.343, 10.878], [3.19, 5.536, 10.047], [-0.006, 5.534, 10.054], [1.588, 8.252, 10.059], [4.785, 10.039, 10.668], [1.589, 10.036, 10.687], [3.195, 1.87, 10.526], [6.375, 1.904, 10.618], [4.781, 8.25, 10.064], [4.78, 4.638, 10.729], [1.593, 4.649, 10.705], [3.229, 3.007, 12.449], [-0.022, 3.028, 12.576], [4.771, 5.58, 13.064], [1.606, 5.556, 13.036], [1.586, 9.082, 13.153], [4.778, 9.045, 13.177], [6.403, 7.391, 13.583], [3.15, 7.393, 13.569], [4.745, 11.917, 14.34], [1.608, 11.932, 14.139], [1.764, 3.193, 14.253], [4.624, 3.171, 14.33], [6.489, 1.532, 15.836], [3.048, 1.496, 15.886], [6.409, 3.874, 15.801], [3.139, 3.848, 16.022], [4.716, 8.413, 15.59], [1.633, 8.384, 15.652], [6.336, 6.748, 15.849], [3.199, 6.68, 15.815], [6.362, 10.165, 16.545], [3.156, 10.146, 16.535], [4.777, 1.594, 17.789], [1.517, 1.539, 17.853], [4.745, 4.998, 18.375], [1.579, 5.178, 18.518], [6.487, 3.398, 18.442], [3.023, 3.357, 18.52], [4.767, 7.862, 18.536], [1.572, 7.947, 18.302], [4.894, 10.175, 18.561], [1.421, 10.24, 18.584], [6.506, 8.429, 20.112], [3.02, 8.498, 20.073], [6.322, 10.747, 20.301], [3.184, 10.812, 20.12], [4.897, 4.318, 20.597], [1.429, 4.296, 20.66], [6.347, 2.494, 20.571], [3.162, 2.676, 20.746], [6.372, 6.137, 21.175], [3.141, 6.113, 21.165], [4.761, 8.525, 22.052], [1.602, 8.566, 22.12]]}}], "notes_on_the_results": {"notes": ["the search could add or remove atoms at the chemical potentials given, as if from a reservoir, and the interface energy includes what that gained; had the two crystals been their only source, with pure elements left over, the same cells would give 1.77 J/m², or less if those elements reacted in turn"]}, "run_times": ["structure search with the learned potential PET-MAD (206 atoms): 650 s on 16 vCPUs (Intel Xeon).", "r²SCAN relaxation in our DFT code (206 atoms): 536 s on 16 vCPUs (Intel Xeon).", "r²SCAN single point in our DFT code (206 atoms): 1,087 s on 16 vCPUs (Intel Xeon)."]}